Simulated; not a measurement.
{"formula": "Ag6TaNbS8", "space_group": "P-4m2", "property": "dielectric response", "method": {"name": "r²SCAN perturbation theory for the field, and r²SCAN+rVV10 finite displacements for the vibrations, at 0 K", "program": "dft", "known_error": "In our tests against measurements, in r²SCAN, electronic permittivities under 5, in transition metals' compounds, were typically 10% off (4 crystals), and static ones under 20 were 4% off (85, mostly measured at room temperature)."}, "notes": ["The indices and the reflectance, at normal incidence, hold well below the gap and above the vibrations, and the polarisability is by Clausius and Mossotti's relation.", "Tensors have x along a and y in the plane of a and b, and a Born tensor is that of the atom at its site's listed position, with a row for each direction of the field. An element's sites are numbered in the structure's order.", "The listed frequencies are harmonic, at Γ and transverse, with each degenerate set given once. Stability away from Γ wasn't calculated.", "The static permittivity is for a cell that keeps its shape, so it leaves out any part from a piezoelectric strain.", "The values leave out spin–orbit coupling.", "The remaining notes are on the crystal's structure and ground state.", "r²SCAN+rVV10 puts Cu's and Ag's filled d levels too high, so such a compound's gap is typically 0.6 to 1.1 eV too narrow, and can close."], "caution": "Some of these results are doubtful; see the notes after them.", "structure": {"cell": {"a": 8.489, "c": 6}, "sites": [["Ag", "1a", 0, 0, 0], ["Ag", "1b", 0.5, 0.5, 0], ["Ag", "4i", 0.2488, 0.2488, 0.5], ["Ta", "1c", 0.5, 0.5, 0.5], ["Nb", "1d", 0, 0, 0.5], ["S", "4j", 0.2253, 0, 0.2743], ["S", "4k", 0.2756, 0.5, 0.2762]], "relaxed_in": "r²SCAN+rVV10", "starting_structure": "a guess, made by putting other elements into another crystal's structure, and relaxing or resizing it with learned potentials"}, "values": {"static_permittivity": 5.05, "electronic_permittivity": 4.69, "ionic_permittivity": 0.36, "refractive_index": 2.17, "principal_refractive_indices": [2.165, 2.165, 2.165], "birefringence": 0.0, "reflectance_below_the_gap": 0.136, "electronic_polarisability_Å3_per_formula_unit": 56.9, "static_permittivity_tensor": [[5.05, 0, 0], [0, 5.05, 0], [0, 0, 5.05]], "electronic_permittivity_tensor": [[4.69, 0, 0], [0, 4.69, 0], [0, 0, 4.69]], "born_charges_e": [{"site": "Ag1", "mean": 0.41, "tensor": [[0.48, 0, 0], [0, 0.48, 0], [0, 0, 0.27]]}, {"site": "Ag2", "mean": 0.44, "tensor": [[0.5, 0, 0], [0, 0.5, 0], [0, 0, 0.33]]}, {"site": "Ag3", "mean": 0.43, "tensor": [[0.4, -0.09, 0.02], [-0.09, 0.4, -0.02], [0.01, -0.01, 0.49]]}, {"site": "Ta", "mean": 2.24, "tensor": [[2.24, 0, 0], [0, 2.24, 0], [0, 0, 2.23]]}, {"site": "Nb", "mean": 2.19, "tensor": [[2.19, 0, 0], [0, 2.19, 0], [0, 0, 2.2]]}, {"site": "S1", "mean": -0.85, "tensor": [[-1.29, 0, 0.63], [0, -0.4, 0], [0.63, 0, -0.86]]}, {"site": "S2", "mean": -0.9, "tensor": [[-1.33, 0, -0.6], [0, -0.48, 0], [-0.59, 0, -0.88]]}], "infrared_active_frequencies_cm-1": [36, 38, 40, 63, 94, 96, 102, 117, 126, 141, 142, 221, 225, 260, 260, 269, 270, 375, 376, 387, 390], "permittivity_that_each_adds": [0.0, 0.0, 0.0, 0.0, 0.0, 0.01, 0.0, 0.0, 0.0, 0.02, 0.01, 0.0, 0.0, 0.02, 0.03, 0.0, 0.0, 0.05, 0.13, 0.04, 0.05], "other_optical_frequencies_cm-1": [11, 39, 98, 120, 207, 225, 268, 268, 274, 274, 382, 397], "highest_polar_longitudinal_frequency_cm-1": 395}, "ground_state": {"method": "r²SCAN+rVV10", "program": "dft", "energy_above_hull_meV_per_atom": 37, "magnetic_order": "none"}, "notes_on_the_results": {"notes": ["Of the 0.36 that the ions add to the mean permittivity, 0.13 comes from the vibration at 376 cm⁻¹ (kinetic energy 80% S and 17% Ta), 0.05 from that at 390 cm⁻¹ (65% S and 33% Nb) and 0.05 from that at 375 cm⁻¹ (80% S and 18% Ta). The polar vibrations' mean frequency, weighted by what each adds and taken over inverse squares, is 286 cm⁻¹. That leaves out those under 126 cm⁻¹, which together add only 0.01.", "The lowest optical vibration's kinetic energy is 85% Ag and 15% S, and the highest one's 100% S.", "The lowest frequency is too near zero to tell whether the crystal would distort, since for such a vibration a real one under 20 cm⁻¹ can't be told from an imaginary one."]}, "run_times": {"this_property": ["r²SCAN+rVV10 finite-difference Γ-point phonons with their ground state (16 atoms, 54 k-points): 1.8 min on 16 vCPUs (AMD EPYC).", "r²SCAN DFPT permittivity and Born charges with their ground state (16 atoms, 54 k-points, further k-points of its own for the field's response): 19 s on 16 vCPUs (AMD EPYC).", "Together these used 34 vCPU-minutes."]}}